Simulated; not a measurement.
{"formula": "In2GeS4", "space_group": "Pnma", "property": "point defect", "of": {"defect": "interstitial In"}, "method": {"name": "HSE06 supercell at one k-point, with the atoms held where r²SCAN left them after a search in PBEsol, and corrected for its size", "program": "VASP 6.6.1, with our DFT code for the band gap and the permittivities, and pydefect 0.10.1 for the correction"}, "notes": ["Charges from +3 to −1 were calculated, in a supercell of 84 atoms whose images lie 11.7 Å apart. There, at one mean-value k-point, away from Γ, VASP relaxed eleven defect structures with PBEsol, and then, with r²SCAN, the best at each charge that the defect held. A relaxation stops, often at its first step in the second functional, once it is predicted to gain under 4 meV more in the first or 8 meV in the second, and that gain is counted. One that runs out of steps may have up to 50 meV left. The size correction (after Kumagai and Oba) uses a static permittivity of 13 to 21 by axis.", "Each charge's spin was chosen at a k-point that splits degenerate levels, and in PBEsol unless another came close there, so a higher one may be the true one. Only its likeliest places were calculated, so a lower one may have been missed. Only the nearest neighbours are listed, so longer bonds may be left out."], "caution": "Some of these results are doubtful; see the notes after them.", "structure": {"cell": {"a": 12.707, "b": 3.891, "c": 12.839}, "sites": [["In", "4c", 0.0711, 0.25, 0.0955], ["In", "4c", 0.1247, 0.25, 0.6371], ["Ge", "4c", 0.3189, 0.25, 0.8662], ["S", "4c", 0.0889, 0.25, 0.4478], ["S", "4c", 0.265, 0.25, 0.1877], ["S", "4c", 0.3803, 0.25, 0.4741], ["S", "4c", 0.4673, 0.25, 0.7421]], "relaxed_in": "r²SCAN", "starting_structure": "a guess, made by putting other elements into another crystal's structure, and relaxing or resizing it with learned potentials"}, "values": {"host_band_gap_eV": 1.29, "stable_charges": null, "transition_levels": [{"charges": "+3/+2", "above_valence_band_eV": null, "below_conduction_band_eV": null}, {"charges": "+2/+1", "above_valence_band_eV": null, "below_conduction_band_eV": null}, {"charges": "+1/0", "above_valence_band_eV": null, "below_conduction_band_eV": null}]}, "ground_state": {"method": "r²SCAN", "program": "our DFT code", "energy_above_hull_meV_per_atom": 43, "magnetic_order": "none"}, "notes_on_the_results": {"notes": ["VASP then ran HSE06 on four of the defect's structures and on the perfect cell, with the atoms held. Those are the states that were stable in r²SCAN or might become so, and the hybrid hasn't tested any other charge. The valence-band top is the perfect cell's highest level, moved by r²SCAN's step from its k-point to the true top, and the gap of 1.3 eV is HSE06's by our DFT code.", "The study in r²SCAN has these doubts. A separate search, for the crystal's doping limits, found this defect lower, with a formation energy at the valence-band top of 1.85 eV at a charge of +1. So which charges are stable isn't settled, nor is any level or energy that this undercuts. The hybrid ran only on its structures, so a level beside a charge of +3, +2, +1 and 0 isn't settled here either.", "A carrier is widely spread in the hybrid. In so small a cell its exchange with itself and the size correction then make its level too deep, so that isn't settled.", "As the Fermi level rises through the gap, the defect's charge seems to go from +3 to +2, then +1, then 0. (+3/+2) isn't settled, and came out 0.92 eV above the valence-band top and 0.37 eV below the conduction-band bottom. (+2/+1) isn't settled, and came out 1.14 eV above the valence-band top and 0.16 eV below the conduction-band bottom. (+1/0) isn't settled, and came out 1.23 eV above the valence-band top and 0.06 eV below the conduction-band bottom. No negative state was found to be stable in the gap.", "Counting from the valence-band top, the study from r²SCAN's energies, in the same gap, has (+3/+2) at 0.99 eV; (+2/+1) at 1.02 eV; (+1/0) shallow, about 0.015 eV from the conduction-band bottom by a hydrogen-like model. Not all of that study's levels are settled.", "At a charge of +3, it has 1 Ge at 2.57 Å, 5 S at 2.59 to 2.84 Å and 1 In at 3.20 Å. At a charge of +2, with one unpaired electron and 44% of the atoms' spin on one In and one Ge, it has 1 Ge at 2.59 Å, 5 S at 2.61 to 2.91 Å and 1 In at 3.18 Å. At a charge of +1, it has 1 Ge at 2.59 Å, 4 S at 2.68 to 2.92 Å and 1 In at 2.76 Å, and one S atom has moved 0.8 Å away from it. At a charge of 0, with one unpaired electron and 42% of the atoms' spin on two In, it has 1 Ge at 2.66 Å, 5 S at 2.70 to 3.01 Å and 1 In at 2.80 Å.", "At a charge of +2 and 0 a carrier has a wide orbital, which in so small a cell gains up to 0.07 eV too much by exchange with itself, so it may be bound that much less.", "The remaining notes are on the crystal's structure and ground state.", "At its size, the gap in r²SCAN is typically 20 to 40% too narrow, by our tests, and can be under half the real one."], "on_the_method": {"known_error": "This sort of defect wasn't checked systematically, but donors' levels deeper than 0.1 eV were 0.3 eV from measured ones on average, and anion vacancies' 0.5 eV."}}, "run_times": {"this_property": ["Our DFT code, r²SCAN single point (28 atoms, 20 k-points): 21 s on 4 vCPUs (AMD EPYC).", "Our DFT code, HSE06 single point (28 atoms, 24 k-points): 3.4 min on 32 vCPUs (AMD EPYC).", "Our DFT code, r²SCAN single point with band energies (28 atoms, 32 k-points, bands at 4 k-points): 24 s on 4 vCPUs (AMD EPYC).", "Our DFT code, r²SCAN DFPT Γ-point phonons, permittivity and Born charges with their ground state (28 atoms, 40 k-points, 176-point k-mesh for the density and further k-points of its own for the field's response): 5.3 min on 16 vCPUs (AMD EPYC).", "pydefect, finite-size charge corrections, 18 runs: 2 to 5 s each on 4 vCPUs, summing to 48 s.", "Its runs, timed or not, include those on the perfect crystal, and the semilocal search for the defect's structures."]}}